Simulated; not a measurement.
{"formula": "C4H7InO5", "space_group": "Cmcm", "property": "phonon spectrum", "method": {"name": "harmonic phonons by finite displacements in r²SCAN+rVV10", "program": "Our DFT code for the forces and phonopy 4.13 for the interpolation, with our own scripts for the force constants and sums", "known_error": "In our tests of r²SCAN, 11 of 136 crystals with a measured structure had an imaginary mode, and in 7 crystals whose lowest mode was at 20i to 73i cm⁻¹, VASP's lay within 9 cm⁻¹ of it."}, "notes": ["The force constants are from frozen waves at 6 distinct wavevectors, on a superlattice that is at least 13 Å across.", "The LO–TO splitting is from Born charges and ε∞ found by perturbation theory in our DFT code with r²SCAN.", "The optical frequencies at Γ are without the shift of the longitudinal modes.", "The zone's boundary is listed only where a wave doubles the cell.", "The dispersion's lines are in the reciprocal axes of the conventional cell, and run from Γ up to the wave that doubles the primitive cell. A point with * is interpolated, which is least sure for the lowest branches, and can make a real mode imaginary. At ζ = 0 the longitudinal modes have their shift for that direction. Only the lowest and the highest modes are listed, and … stands for the rest.", "A negative frequency is an imaginary one.", "Wavevectors q are in the reciprocal axes of the conventional cell.", "The remaining notes are on the crystal's structure and ground state.", "The gap in r²SCAN+rVV10 is typically 20 to 30% too narrow, by our tests."], "caution": "Some of these results are doubtful; see the notes after them.", "structure": {"cell": {"a": 14.525, "b": 6.527, "c": 7.29}, "sites": [["In", "4a", 0, 0, 0], ["H", "4c", 0, 0.3067, 0.25], ["H", "8g", 0.1811, 0.4272, 0.25], ["H", "16h", 0.2542, 0.4045, 0.6272], ["C", "8g", 0.1355, 0.7337, 0.25], ["C", "8g", 0.2122, 0.5799, 0.25], ["O", "4c", 0, 0.1596, 0.25], ["O", "16h", 0.1056, 0.2088, 0.5955]], "relaxed_in": "r²SCAN+rVV10", "starting_structure": "a measured one from the Crystallography Open Database"}, "values": {"has_imaginary_modes": true, "most_imaginary_frequency_cm-1": -199, "most_imaginary_at": "q = (0, 0, 1/2)", "highest_frequency_cm-1": 3845, "optical_frequencies_at_gamma_cm-1": [-181, -177, -93, -52, -24, 50, 75, 84, 96, 103, 111, 117, 118, 120, 122, 132, 138, 144, 146, 149, 159, 170, 173, 180, 186, 189, 189, 197, 226, 253, 272, 276, 284, 315, 320, 383, 438, 478, 526, 533, 546, 547, 560, 616, 618, 625, 627, 658, 660, 666, 669, 830, 842, 958, 962, 962, 965, 1038, 1040, 1041, 1048, 1061, 1068, 1075, 1078, 1370, 1375, 1375, 1387, 1418, 1423, 1423, 1429, 1437, 1439, 1448, 1453, 1473, 1481, 1492, 1499, 1544, 1559, 1569, 1618, 3032, 3032, 3033, 3035, 3115, 3115, 3117, 3119, 3153, 3156, 3158, 3160, 3843, 3843], "highest_longitudinal_frequency_at_gamma_cm-1": 3845, "frequencies_at_zone_boundary_cm-1": {"q = (0, 0, 1/2)": [-199, -199, -62, -62, 41, 41, 48, 48, 73, 73, 88, 88, 96, 96, 118, 118, 118, 118, 148, 148, 149, 149, 163, 163, 169, 169, 191, 191, 194, 194, 232, 232, 240, 240, 292, 292, 300, 300, 406, 406, 510, 510, 540, 540, 556, 556, 617, 617, 626, 626, 659, 659, 668, 668, 847, 847, 960, 960, 964, 964, 1040, 1040, 1043, 1043, 1068, 1068, 1073, 1073, 1372, 1372, 1380, 1380, 1428, 1428, 1430, 1430, 1441, 1441, 1442, 1442, 1481, 1481, 1490, 1490, 1556, 1556, 1635, 1635, 3032, 3032, 3034, 3034, 3116, 3116, 3117, 3117, 3157, 3157, 3157, 3157, 3843, 3843], "q = (1/2, 1/2, 0)": [-188, -121, -13, 20, 22, 36, 49, 59, 73, 73, 82, 96, 97, 99, 109, 111, 115, 118, 128, 134, 139, 140, 147, 161, 169, 169, 175, 186, 193, 198, 200, 222, 257, 262, 281, 284, 312, 329, 383, 446, 475, 528, 538, 543, 550, 557, 619, 622, 624, 628, 658, 661, 667, 668, 831, 841, 957, 962, 963, 965, 1039, 1039, 1044, 1045, 1064, 1065, 1075, 1076, 1372, 1372, 1384, 1388, 1424, 1427, 1429, 1430, 1442, 1444, 1445, 1448, 1475, 1478, 1497, 1500, 1529, 1565, 1574, 1616, 3032, 3033, 3034, 3034, 3115, 3115, 3118, 3118, 3154, 3154, 3159, 3159, 3844, 3845], "q = (1, 0, 1/2)": [-187, -187, -53, -53, 34, 34, 66, 66, 68, 68, 92, 92, 102, 102, 109, 109, 129, 129, 145, 145, 149, 149, 154, 154, 159, 159, 187, 187, 197, 197, 236, 236, 236, 236, 296, 296, 300, 300, 406, 406, 509, 509, 540, 540, 556, 556, 622, 622, 622, 622, 661, 661, 668, 668, 843, 843, 960, 960, 964, 964, 1042, 1042, 1042, 1042, 1069, 1069, 1072, 1072, 1371, 1371, 1380, 1380, 1423, 1423, 1437, 1437, 1440, 1440, 1448, 1448, 1480, 1480, 1492, 1492, 1549, 1549, 1622, 1622, 3032, 3032, 3034, 3034, 3116, 3116, 3117, 3117, 3157, 3157, 3157, 3157, 3843, 3843], "q = (1/2, 1/2, 1/2)": [-182, -182, 36, 36, 44, 44, 62, 62, 78, 78, 92, 92, 111, 111, 116, 116, 132, 132, 137, 137, 146, 146, 149, 149, 156, 156, 187, 187, 190, 190, 228, 228, 245, 245, 292, 292, 300, 300, 407, 407, 511, 511, 540, 540, 554, 554, 621, 621, 625, 625, 659, 659, 667, 667, 844, 844, 960, 960, 964, 964, 1041, 1041, 1043, 1043, 1069, 1069, 1070, 1070, 1376, 1376, 1378, 1378, 1427, 1427, 1430, 1430, 1441, 1441, 1443, 1443, 1485, 1485, 1486, 1486, 1551, 1551, 1615, 1615, 3033, 3033, 3033, 3033, 3116, 3116, 3117, 3117, 3157, 3157, 3157, 3157, 3844, 3844], "q = (1, 0, 0)": [-180, -130, -93, -20, 32, 43, 48, 54, 59, 65, 67, 95, 108, 110, 111, 111, 117, 119, 130, 133, 136, 136, 150, 165, 168, 172, 180, 188, 189, 191, 209, 226, 248, 264, 280, 284, 318, 350, 383, 438, 478, 526, 533, 546, 546, 561, 621, 622, 622, 623, 659, 665, 666, 671, 830, 841, 957, 962, 964, 965, 1038, 1041, 1042, 1047, 1062, 1067, 1076, 1077, 1368, 1375, 1376, 1388, 1416, 1420, 1427, 1435, 1436, 1448, 1455, 1458, 1474, 1480, 1491, 1504, 1521, 1560, 1578, 1628, 3032, 3033, 3033, 3035, 3115, 3116, 3117, 3119, 3153, 3156, 3158, 3160, 3843, 3843]}, "dispersion_cm-1": {"(ζ, 0, 0)": {"ζ = 0": [-181, -129, -93, -52, -24, 0, 0, 0, 50, 75, 84, 96, 103, 111, 117, 118, 120, "…", 3156, 3158, 3160, 3843, 3843], "ζ = 1/2*": [-181, -129, -93, -33, -24, 25, 25, 38, 57, 70, 90, 94, 98, 112, 114, "…", 3153, 3156, 3158, 3160, 3843, 3843], "ζ = 1": [-180, -130, -93, -20, 32, 43, 48, 54, 59, 65, 67, 95, 108, 110, 111, "…", 3153, 3156, 3158, 3160, 3843, 3843]}, "(0, ζ, 0)": {"ζ = 0": [-181, -177, -93, -52, -24, 0, 0, 0, 50, 75, 84, 96, 103, 111, 117, 118, 120, "…", 3156, 3158, 3160, 3843, 3845], "ζ = 1/4*": [-191, -148, -72, -19, 16, 21, 29, 30, 59, 77, 83, 89, 107, 108, 114, "…", 3155, 3159, 3160, 3844, 3845], "ζ = 1/2*": [-189, -121, -11, 20, 29, 37, 41, 57, 76, 76, 79, 95, 98, 100, 108, "…", 3154, 3159, 3159, 3844, 3845], "ζ = 1": [-180, -130, -93, -20, 32, 43, 48, 54, 59, 65, 67, 95, 108, 110, 111, "…", 3153, 3156, 3158, 3160, 3843, 3843]}, "(0, 0, ζ)": {"ζ = 0": [-181, -177, -93, -52, -24, 0, 0, 0, 52, 75, 84, 96, 103, 111, 117, 118, 120, "…", 3156, 3158, 3160, 3843, 3843], "ζ = 1/4*": [-191, -188, -80, -55, -7, 21, 34, 50, 68, 72, 85, 86, 96, 98, 113, "…", 3154, 3156, 3158, 3159, 3843, 3843], "ζ = 11/24*": [-199, -198, -64, -60, 38, 43, 43, 54, 67, 77, 88, 89, 95, 99, 111, "…", 3156, 3157, 3157, 3157, 3843, 3843], "ζ = 1/2": [-199, -199, -62, -62, 41, 41, 48, 48, 73, 73, 88, 88, 96, 96, 118, 118, 118, 118, 148, 148, 149, 149, 163, 163, 169, 169, 191, 191, 194, 194, "…", 3116, 3116, 3117, 3117, 3157, 3157, 3157, 3157, 3843, 3843]}}, "density_of_states": {"bin_width_cm-1": 200, "percent_of_modes": [26, 9, 7, 8, 6, 8, 4, 14, 1, 0, 0, 0, 0, 0, 0, 12, 0, 0, 0, 2], "percent_imaginary": 3.4}, "mean_frequency_cm-1": null, "zero_point_energy_meV_per_atom": null, "vibrational_entropy_J_per_K_mol_atoms": null, "isochoric_heat_capacity_J_per_K_mol_atoms": null}, "ground_state": {"method": "r²SCAN+rVV10", "program": "our DFT code", "energy_above_hull_meV_per_atom": 113, "magnetic_order": "none"}, "notes_on_the_results": {"notes": ["There are imaginary modes at 6 of the 6 wavevectors that were calculated. The lowest calculated mode is 199i cm⁻¹ at q = (0, 0, 1/2). It has 74% of its kinetic energy on H and 22% on O, and moves the atoms mostly along a. H moves furthest. So the crystal would distort at 0 K, unless zero-point motion prevents it. Heat can make such a structure stable, which harmonic phonons can't show.", "The sums over the modes don't count as values, since they need every mode to be real. With every imaginary mode, which is 3.4% of all, taken as a real one of the same size, the sums over the zone give a mean frequency of 1010 cm⁻¹, a zero-point energy of 187.8 meV per atom, and at 298 K an entropy of 15.5 and a heat capacity of 11.8 J/(K·mol of atoms). The lowest gap in the spectrum runs from 351 to 383 cm⁻¹."]}, "run_times": {"this_property": ["Our DFT code, r²SCAN+rVV10 single point (34 atoms, 48 k-points): 21 s on 4 vCPUs (Intel Xeon).", "Our DFT code, r²SCAN+rVV10 single point, 133 runs: from 7 s (34 atoms, 48 k-points) to 25 s (68 atoms, 24 k-points) on 16 vCPUs (AMD EPYC), summing to 38 min.", "Our DFT code, r²SCAN DFPT permittivity and Born charges with their ground state (34 atoms, 36 k-points, further k-points of its own for the field's response): 13 s on 16 vCPUs (AMD EPYC).", "phonopy, phonon spectrum and thermal properties from given force constants (34 atoms): 15 s on 4 vCPUs (AMD EPYC).", "phonopy, phonon density of states from given force constants (34 atoms): 6 s on 4 vCPUs (AMD EPYC).", "phonopy, phonon dispersion from given force constants (34 atoms): 3 s on 4 vCPUs (AMD EPYC).", "Together these used 10 vCPU-hours."]}}